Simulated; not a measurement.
{"formula": "WO2F", "space_group": "C2/c", "property": "magnetic ground state among collinear orders", "method": {"name": "r²SCAN+U (U = 3 eV on W)", "program": "dft", "known_error": "On oxides and halides with a U in our tests, it told rightly whether a magnet has a net moment or is an antiferromagnet in 158 of 184, missed measured ordered moments by 0.3 μB on average, and gave an order to 10 of 11 that really have none. Its competing phases and elements may have used one too. Put on one zero, their energies agreed within 0.13 meV per atom in nine of ten, but about one magnetic run in fifty ended in another state."}, "notes": ["The moments are spins alone, and a site's is that within a sphere whose radius is about 0.4 of its atom's shortest bond. That holds only a third to three quarters of a 4d or 5d ion's spin.", "The values with spin–orbit coupling rest on a further run, with no atom moved and the spins started along c. All the others leave it out.", "The gap in r²SCAN+U may be too narrow, but a U on Mo or W can also open a gap in a crystal that is really a metal.", "The magnetic orders were compared without spin–orbit coupling, which is strong on W, and can change which is lowest.", "A U can give moments to a compound with one d electron that really has none, as it does the metal SrVO₃, and VO₂, whose ions really pair."], "caution": "Some of these results are doubtful; see the notes after them.", "structure": {"cell": {"a": 9.743, "b": 5.394, "c": 5.4, "beta": 123.5}, "sites": [["W", "4c", 0.25, 0.25, 0], ["O", "8f", 0.2427, 0.0094, 0.7514], ["F", "4e", 0, 0.7282, 0.25]], "relaxed_in": "r²SCAN+U (U = 3 eV on W)", "starting_structure": "a calculated one from the Materials Project"}, "values": {"magnetic_order": "antiferromagnetic", "kind_of_order_is_decided_in_this_method": true, "net_moment_μB_per_formula_unit": 0.0, "site_moments_μB": {"W": [0.45, -0.45], "O": [0.05, -0.05]}, "with_spin_orbit": {"sizes_of_spin_moments_μB": {"W": 0.44}}, "without_it_on_the_same_k_points": {"sizes_of_spin_moments_μB": {"W": 0.45}}, "list_of_orders": [{"order": "the ground state's order (spins opposed in none of the W–W pairs at 3.82 Å and all at 4.06 Å)", "energy_meV_per_magnetic_atom": -20}, {"order": "parallel spins", "energy_meV_per_magnetic_atom": 0}, {"order": "spins opposed in half of the W–W pairs at 3.82 Å and none at 4.06 Å", "energy_meV_per_magnetic_atom": 23}, {"order": "spins opposed in half of the W–W pairs at 3.82 Å and all at 4.06 Å", "energy_meV_per_magnetic_atom": 24}, {"order": "spins opposed in all of the W–W pairs at 3.82 Å and all at 4.06 Å (0.3 μB on W)", "energy_meV_per_magnetic_atom": 70}]}, "ground_state": {"method": "r²SCAN+U", "program": "dft", "energy_above_hull_meV_per_atom": 60}, "notes_on_the_results": {"notes": ["By their coarse meshes of k-points, the list's energies can be several meV off.", "The crystal lies 60 meV per atom above another structure of this formula, one from the Materials Project in space group Imm2.", "The lowest calculated mixture of competing phases rests on the fitted energy of W, with which that metal's compounds are usually off by 0.1 eV for each of its atoms, and seldom by over 0.3. Alloys and other metal-rich compounds of W are left out in r²SCAN+U, and one of them might lower the mixture.", "Spins are parallel out to 3.82 Å, and opposed in all of the W–W pairs at 4.06 Å and in none at 5.40 Å. The spins form alternating (100) layers, 4.1 Å apart. The pairs that O or F bridges at over 140° are W–O–W at 3.82 Å (176°), all parallel; and W–F–W at 4.06 Å (173°), all opposed.", "This is the lowest state found from 16 collinear starts. The list's distances and energies, per W, are from rougher runs with fewer k-points, on one structure close to the final one. With the two compared states relaxed and with the full k-points, this state lies 16.6 meV per W below parallel spins. The list leaves out further states, from +45 up.", "The electrons with a U may settle in several states, and this is the lowest that a search found in this cell."]}}